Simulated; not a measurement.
{"formula": "MgAuZn2", "space_group": "I-4m2", "property": "electric field gradients and quadrupole couplings", "method": {"name": "r²SCAN", "program": "dft", "known_error": "These runs use's own PAW data, which differ from the ground state's."}, "notes": ["The gradients are for atoms at rest. Vzz is the tensor's principal value of largest size. A coupling is the size of eQVzz/h, for the isotope's tabulated quadrupole moment Q (Stone, IAEA, INDC(NDS)-0833, 2021). A site's number counts its element's sites in the structure's order.", "Spin–orbit coupling is left out, which can move the gradients at and beside Au. In our tests it moved some heavy elements' by next to nothing, and Bi's in Bi₂Se₃ by over half."], "caution": "Some of these results are doubtful; see the notes after them.", "values": {"sites": {"Mg": {"Vzz_1e21_V_per_m2": 0.18, "asymmetry": 0.0, "isotope": "25Mg", "quadrupole_coupling_size_MHz": 0.877, "highest_NQR_line_MHz": 0.263}, "Au": {"Vzz_1e21_V_per_m2": -4.73, "asymmetry": 0.0, "Vzz_axis": "along c", "isotope": "197Au", "quadrupole_coupling_size_MHz": 62.6, "highest_NQR_line_MHz": 31.3}, "Zn1": {"Vzz_1e21_V_per_m2": 0.31, "asymmetry": 0.0, "isotope": "67Zn", "quadrupole_coupling_size_MHz": 0.929, "highest_NQR_line_MHz": 0.279}, "Zn2": {"Vzz_1e21_V_per_m2": 2.76, "asymmetry": 0.0, "isotope": "67Zn", "quadrupole_coupling_size_MHz": 8.15, "highest_NQR_line_MHz": 2.45}}}, "structure": {"cell": {"a": 4.091, "c": 7.595}, "sites": [["Mg", "2a", 0, 0, 0], ["Au", "2c", 0, 0.5, 0.25], ["Zn", "2b", 0, 0, 0.5], ["Zn", "2d", 0, 0.5, 0.75]], "relaxed_in": "r²SCAN", "starting_structure": "a calculated one from the Alexandria database"}, "ground_state": {"method": "r²SCAN", "program": "dft", "energy_above_hull_meV_per_atom": 60, "magnetic_order": "none"}, "notes_on_the_results": {"notes": ["By Löwdin's projections in the DFT code, Au's d orbitals hold 9.78 electrons, and dxy + dx²−y² − (dxz + dyz)/2 − dz² is 0.00, with z along the axis of Vzz. These counts move charge from anions to cations, so they compare only between sites with like neighbours, and to about 0.03 electron. A positive imbalance makes Vzz more positive, but uneven p orbitals, which aren't counted, often outweigh it.", "The gradient at Au is less sure than the known error says. Those of linear gold(I) were 11 to 38% too small, and those of square-planar gold(III) up to 1.9 mm/s off, most of all where the measured one is near zero.", "At Mg, Zn1 and Zn2, a coarser mesh of k-points may change the gradient by up to a quarter, or by 0.04 × 10²¹ V/m² where it is small."]}, "run_times": {"this_property": ["r²SCAN single point with electric field gradients (4 atoms, 16,000 k-points): 2.5 min on 4 vCPUs (Intel Xeon).", "r²SCAN single point with electric field gradients on a coarser k-mesh as a check (4 atoms, 6,400 k-points): 56 s on 4 vCPUs (Intel Xeon).", "r²SCAN single point (4 atoms, 3,456 k-points): 44 s on 4 vCPUs (Intel Xeon).", "Together these used 17 vCPU-minutes."]}}